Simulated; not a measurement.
{"material": "P4/nmm InBi(102) on I4₁/amd Sn(100)", "family": "joints between two conductors", "design": {"substrate": "Sn", "film": "InBi", "fit": 1}, "method": "One abrupt interface between two stoichiometric slabs in vacuum, at 0 K, with the film strained to the substrate. Indices are on the axes of each space group's standard setting. Each crystal was relaxed beforehand in r²SCAN+rVV10 in VASP. The learned potential PET-MAD ranked its faces and endings, and with D3 chose the arrangement, and but for magnetic metals and some other magnets set the film's thinning and inner displacements and each slab's far face, which DFT holds as they are. r²SCAN+rVV10 in our DFT code (PAW, 480 eV, dipole correction) relaxed up to 6 Å on each side of the interface, and the same atoms of each slab alone, for up to three pairs of endings. The values are those of the pair with the highest work of separation less the cost of its two cuts, which is the potential's less what the bare slabs gain in DFT.", "check_against_measurements": {"summary": "The works were compared with published values for 30 pairs. The 6 pairs of solid elements, whose values rest on estimated surface energies, were 0.27 J/m² off (root mean square), but the 24 of a metal on a carbide, nitride or boride, mostly measured as liquid drops and then raised by 28% (the median by which the solid metals' calculated surface energies exceed their liquids' measured surface tensions), were 1.3 J/m² too high on average, and their differences hardly beat predicting none (1.15 against 1.26 J/m²). The work functions of 41 faces, nearly all of elements, were 0.31 eV off, and 0.11 eV too low on average. Works between other compounds, and the distance, are unchecked. About a fifth of the library was added after this comparison: most of its magnets, ordered alloys and semimetals, every crystal of over 24 atoms, and those with Pr, Nd or a noble gas.", "properties": {"work of separation": {"bar": "missed, with an error in a change of 1.18 J/m², against a bar of 0.45 and 1.44 for predicting no change", "least_change_taken_as_resolved": "1.45 J/m²"}, "contact potential": {"bar": "missed, with an error in a change of 0.41 eV, against a bar of 0.30 and 0.82 for predicting no change", "least_change_taken_as_resolved": "0.45 eV"}}}, "warnings": ["Nothing tests how far the two crystals would react in time, or whether this interface could be grown. Other faces, endings or oxygen contents can give very different values."], "caution": "Some of these results are doubtful; see the notes after them.", "substrate": {"formula": "Sn", "space_group": "I4_1/amd", "lattice_lengths_A": [5.836, 5.836, 3.185], "face": "(100)", "cells_in_the_ending": 1, "outer_planes_before_relaxing": "Sn₂, Sn₂ at 2.9 Å", "bare_work_function_eV": 4.07}, "film": {"formula": "InBi", "space_group": "P4/nmm", "lattice_lengths_A": [4.867, 4.867, 5.165], "face": "(102)", "cells_in_the_ending": 1, "outer_planes_before_relaxing": "Bi, In at 0.5 Å, In at 1.7 Å, Bi₂ at 2.2 Å (the cut goes through a plane of Bi₂, and leaves it partly filled, with Bi)", "on_the_relaxed_bare_face": "each element's outermost atom lies at a depth of 0.0 Å for Bi and 0.6 Å for In", "note": "The lattice lengths are the unstrained crystal's, and the bare levels the strained film's.", "bare_work_function_eV": 4.07}, "fit": "3 cells of InBi(102) on 8 of Sn(100), with [2-1-1] along [010], in 148.7 Å² and 136 atoms; the film is strained by −3.0% and −4.7% in the plane and +5.4% along its normal", "values": {"work_of_separation_J_per_m2": 0.58, "shortest_distance_across_A": 2.92, "contact_potential_eV": -0.01}, "standard_errors": {}, "definitions": {"work_of_separation_J_per_m2": "The energy to part the interface into two relaxed slabs, with the film still strained.", "shortest_distance_across_A": "The shortest distance between an atom of the substrate and one of the film.", "contact_potential_eV": "The film's work function less the substrate's, on the bare faces that join."}, "search": ["the learned potential PET-MAD, with D3's dispersion, relaxed 32 placings, and has a work of separation of 0.58 J/m² for this one", "Sn ends, before relaxing and in one cell of its face, in Sn₂, Sn₂ at 2.9 Å", "InBi ends, before relaxing and in one cell of its face, in Bi, In at 0.5 Å, In at 1.7 Å, Bi₂ at 2.2 Å (the cut goes through a plane of Bi₂, and leaves it partly filled, with Bi)"], "other_endings": [], "bonding": "shortest distance across 2.92 Å (In–Sn, the film's atom first); contacts within 1.17 times their covalent radii and 0.7 Å of both atoms' shortest: In–Sn 2.0 per nm² at 2.92–2.98 Å, Bi–Sn 2.7 per nm² at 3.10–3.32 Å", "structure": {"cell_A": [[0.0, 11.673, 0.0], [-12.741, -5.836, 0.0], [0.0, 0.0, 38.4]], "symbols": "Sn Sn Sn Sn Sn Sn Sn Sn Sn Sn Sn Sn Sn Sn Sn Sn Sn Sn Sn Sn Sn Sn Sn Sn Sn Sn Sn Sn Sn Sn Sn Sn Sn Sn Sn Sn Sn Sn Sn Sn Sn Sn Sn Sn Sn Sn Sn Sn Sn Sn Sn Sn Sn Sn Sn Sn Sn Sn Sn Sn Sn Sn Sn Sn Bi In In Bi Bi In In Bi Bi In In Bi Bi In In Bi Bi In In Bi Bi In In Bi Bi In In Bi Bi In In Bi Bi In In Bi Bi In In Bi Bi In In Bi Bi In In Bi Bi In In Bi Bi In In Bi Bi In In Bi Bi In In Bi Bi In In Bi Bi In In Bi", "substrate_atoms": 64, "positions_from_the_learned_potential_A": [[-6.81, 2.92, 6.66], [-9.99, 0.0, 6.7], [-8.61, -0.0, 9.42], [-8.13, 2.92, 9.4], [-6.95, 2.91, 12.34], [-9.74, 0.0, 12.45], [-8.3, 0.01, 15.23], [-8.48, 2.92, 15.03], [-6.81, -2.91, 6.66], [-9.99, 5.84, 6.7], [-8.61, 5.84, 9.42], [-8.13, -2.92, 9.4], [-6.91, -2.92, 12.31], [-9.83, 5.83, 12.39], [-8.4, 5.84, 15.19], [-8.48, -2.89, 14.93], [-3.62, 2.92, 6.66], [-6.81, 0.0, 6.7], [-5.42, -0.0, 9.42], [-4.95, 2.92, 9.4], [-3.77, 2.9, 12.34], [-6.52, -0.01, 12.4], [-5.21, -0.03, 15.37], [-5.22, 2.9, 15.05], [-3.62, 8.76, 6.66], [-6.81, 5.84, 6.7], [-5.42, 5.84, 9.42], [-4.95, 8.75, 9.4], [-3.69, 8.75, 12.17], [-6.68, 5.83, 12.42], [-5.23, 5.84, 15.22], [-5.05, 8.75, 14.89], [-0.44, 2.92, 6.66], [-3.62, 0.0, 6.7], [-2.24, -0.0, 9.42], [-1.76, 2.92, 9.4], [-0.59, 2.91, 12.29], [-3.41, -0.01, 12.31], [-2.09, 0.0, 15.06], [-2.02, 2.93, 15.02], [-0.44, 8.76, 6.66], [-3.62, 5.84, 6.7], [-2.24, 5.84, 9.42], [-1.76, 8.75, 9.4], [-0.52, 8.75, 12.32], [-3.54, 5.82, 12.28], [-1.95, 5.85, 14.88], [-1.92, 8.77, 15.05], [-9.99, -2.91, 6.66], [-0.44, 0.0, 6.7], [-11.79, 5.84, 9.42], [-11.32, -2.92, 9.4], [-10.16, -2.91, 12.22], [-0.24, -0.01, 12.37], [-11.6, 5.78, 15.09], [-11.61, -2.98, 15.12], [-9.99, 2.92, 6.66], [-0.44, 5.84, 6.7], [-11.79, -0.0, 9.42], [-11.32, 2.92, 9.4], [-10.15, 2.91, 12.34], [-0.26, 5.83, 12.19], [-11.61, -0.01, 14.95], [-11.54, 2.87, 15.7], [-11.3, 3.45, 31.74], [-8.26, -1.25, 31.25], [-9.55, 1.66, 30.06], [-6.49, 8.68, 29.59], [-9.71, 7.15, 29.35], [-10.88, 4.43, 28.89], [-7.97, 5.31, 27.68], [-9.15, 2.57, 27.16], [-8.14, -0.92, 27.09], [-9.3, -3.62, 26.49], [-6.38, -2.7, 25.26], [-7.56, 6.25, 24.77], [-10.75, 4.76, 24.65], [-11.93, 2.04, 24.16], [-9.01, 2.97, 22.9], [-5.94, -1.7, 22.33], [-9.12, -3.27, 22.32], [-10.33, 5.69, 21.71], [-7.43, 6.61, 20.49], [-8.58, 3.86, 20.02], [-11.56, 2.74, 18.77], [-8.76, -2.26, 19.4], [-9.71, 0.54, 17.8], [-7.01, 7.74, 17.64], [-2.81, -0.44, 31.74], [-12.51, 0.7, 31.25], [-1.06, 9.44, 30.06], [-10.74, -1.05, 29.59], [-1.22, 3.26, 29.35], [-2.38, 0.54, 28.89], [-12.22, -4.42, 27.68], [-0.66, 10.35, 27.16], [-12.39, 1.03, 27.09], [-0.81, 4.17, 26.49], [-10.62, -0.76, 25.26], [-11.8, -3.48, 24.77], [-2.26, 0.87, 24.65], [-3.44, 9.82, 24.16], [-0.51, 10.72, 22.91], [-10.12, 0.24, 22.34], [-0.54, 4.73, 22.23], [-1.82, 1.89, 21.76], [-11.68, -3.18, 20.66], [-0.13, 11.6, 20.06], [-3.28, -1.5, 19.88], [-0.26, 5.93, 19.38], [-1.77, 8.48, 17.94], [-11.41, -2.01, 17.96], [-7.05, 1.5, 31.74], [-4.02, 8.48, 31.25], [-5.3, -0.29, 30.06], [-2.24, 6.74, 29.59], [-5.46, 5.21, 29.35], [-6.63, 2.48, 28.89], [-3.72, 3.37, 27.68], [-4.9, 0.62, 27.16], [-3.89, 8.81, 27.09], [-5.05, 6.11, 26.49], [-2.13, 7.02, 25.26], [-3.31, 4.3, 24.77], [-6.5, 2.82, 24.65], [-7.68, 0.09, 24.16], [-4.76, 1.01, 22.92], [-1.72, 8.03, 22.36], [-4.94, 6.52, 22.35], [-6.08, 3.77, 21.75], [-3.16, 4.66, 20.7], [-4.35, 1.93, 20.06], [-7.59, 0.42, 19.95], [-4.56, 7.54, 19.46], [-5.68, -1.05, 18.1], [-2.93, 5.59, 17.85]], "relaxed_positions_A": [[-6.81, 2.92, 6.66], [-9.99, 0.0, 6.7], [-8.61, -0.0, 9.42], [-8.13, 2.92, 9.4], [-6.93, 2.9, 12.36], [-9.67, 0.02, 12.55], [-8.3, 0.01, 15.32], [-8.57, 2.92, 15.0], [-6.81, -2.91, 6.66], [-9.99, 5.84, 6.7], [-8.61, 5.84, 9.42], [-8.13, -2.92, 9.4], [-6.93, -2.91, 12.34], [-9.83, 5.83, 12.38], [-8.45, 5.84, 15.1], [-8.52, -2.89, 14.92], [-3.62, 2.92, 6.66], [-6.81, 0.0, 6.7], [-5.42, -0.0, 9.42], [-4.95, 2.92, 9.4], [-3.78, 2.91, 12.33], [-6.46, -0.01, 12.49], [-5.26, -0.04, 15.4], [-5.21, 2.92, 15.06], [-3.62, 8.76, 6.66], [-6.81, 5.84, 6.7], [-5.42, 5.84, 9.42], [-4.95, 8.75, 9.4], [-3.66, 8.75, 12.13], [-6.68, 5.84, 12.38], [-5.34, 5.88, 15.17], [-4.93, 8.77, 14.83], [-0.44, 2.92, 6.66], [-3.62, 0.0, 6.7], [-2.24, -0.0, 9.42], [-1.76, 2.92, 9.4], [-0.59, 2.92, 12.29], [-3.38, -0.0, 12.3], [-2.1, 0.01, 15.03], [-2.08, 2.93, 14.97], [-0.44, 8.76, 6.66], [-3.62, 5.84, 6.7], [-2.24, 5.84, 9.42], [-1.76, 8.75, 9.4], [-0.53, 8.76, 12.38], [-3.54, 5.83, 12.32], [-1.94, 5.86, 14.87], [-1.88, 8.77, 15.07], [-9.99, -2.91, 6.66], [-0.44, 0.0, 6.7], [-11.79, 5.84, 9.42], [-11.32, -2.92, 9.4], [-10.15, -2.89, 12.24], [-0.24, -0.0, 12.36], [-11.67, 5.79, 15.11], [-11.59, -2.94, 15.01], [-9.99, 2.92, 6.66], [-0.44, 5.84, 6.7], [-11.79, -0.0, 9.42], [-11.32, 2.92, 9.4], [-10.18, 2.91, 12.4], [-0.29, 5.84, 12.21], [-11.67, 0.01, 14.95], [-11.54, 2.88, 15.89], [-11.29, 3.43, 31.7], [-8.25, -1.26, 31.21], [-9.54, 1.64, 30.02], [-6.48, 8.67, 29.55], [-9.7, 7.14, 29.31], [-10.87, 4.41, 28.84], [-7.96, 5.3, 27.63], [-9.14, 2.55, 27.11], [-8.13, -0.93, 27.05], [-9.29, -3.63, 26.44], [-6.37, -2.72, 25.22], [-7.55, 6.23, 24.72], [-10.74, 4.75, 24.6], [-11.92, 2.02, 24.11], [-8.99, 2.98, 22.83], [-5.91, -1.67, 22.29], [-9.05, -3.25, 22.37], [-10.3, 5.67, 21.67], [-7.4, 6.63, 20.56], [-8.52, 3.89, 19.91], [-11.59, 2.6, 18.99], [-8.79, -2.25, 19.47], [-9.82, 0.38, 17.85], [-7.06, 7.71, 17.7], [-2.8, -0.46, 31.7], [-12.5, 0.68, 31.21], [-1.05, 9.43, 30.02], [-10.73, -1.06, 29.55], [-1.21, 3.25, 29.31], [-2.37, 0.52, 28.84], [-12.21, -4.43, 27.63], [-0.65, 10.33, 27.11], [-12.38, 1.02, 27.05], [-0.8, 4.15, 26.44], [-10.61, -0.77, 25.22], [-11.79, -3.5, 24.72], [-2.25, 0.86, 24.6], [-3.43, 9.81, 24.11], [-0.48, 10.75, 22.84], [-10.14, 0.26, 22.32], [-0.59, 4.68, 22.29], [-1.83, 1.84, 21.69], [-11.64, -3.17, 20.84], [-0.07, 11.67, 19.95], [-3.25, -1.43, 19.83], [-0.34, 5.77, 19.39], [-1.75, 8.43, 17.97], [-11.48, -2.21, 18.02], [-7.04, 1.49, 31.7], [-4.01, 8.46, 31.21], [-5.29, -0.3, 30.02], [-2.23, 6.72, 29.55], [-5.46, 5.19, 29.31], [-6.62, 2.47, 28.84], [-3.71, 3.35, 27.63], [-4.89, 0.6, 27.11], [-3.88, 8.8, 27.05], [-5.04, 6.1, 26.44], [-2.12, 7.01, 25.22], [-3.3, 4.29, 24.72], [-6.49, 2.8, 24.6], [-7.67, 0.08, 24.11], [-4.74, 1.04, 22.83], [-1.67, 8.05, 22.32], [-4.89, 6.55, 22.33], [-6.07, 3.77, 21.7], [-3.16, 4.67, 20.73], [-4.32, 1.99, 19.94], [-7.55, 0.45, 19.89], [-4.56, 7.59, 19.47], [-5.7, -1.11, 18.1], [-3.02, 5.56, 17.85]], "largest_force_eV_per_A": 0.035}, "notes_on_the_results": {"warnings": ["In the joined cell, through much of the slab of Sn, some distances between neighbours have changed by about 0.4 Å beyond any strain, so it may no longer have the structure that is named.", "The calculated cell of InBi differs in shape from its measured one by over 5%, so the fit and the strains may not be the real crystal's."]}, "run_times": ["structure search with the learned potential PET-MAD and D3 (136 atoms): 177 s on 16 vCPUs (AMD EPYC).", "r²SCAN+rVV10 relaxation of a slab in our DFT code, 3 runs (64 to 136 atoms): 110 to 614 s each on 16 vCPUs (Intel Xeon).", "r²SCAN+rVV10 single point of a slab in our DFT code (136 atoms): 413 s on 60 vCPUs (Intel Xeon).", "r²SCAN+rVV10 single point of a slab in our DFT code, 2 runs (64 to 72 atoms): 158 to 225 s each on 16 vCPUs (Intel Xeon)."]}